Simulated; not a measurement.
{"formula": "YCu3S3", "space_group": "R-3", "property": "infrared spectrum", "method": {"name": "r²SCAN, from the harmonic vibrations at Γ and the Born charges", "program": "dft", "known_error": "In our tests of r²SCAN on 200 measured infrared and Raman lines of 41 crystals, half of the frequencies were within 1.6% and nine in ten within 7%, soft ones worst, but no intensity was compared with a measurement."}, "notes": ["By symmetry, the optical modes are 7Ag + 7Eg, seen in Raman spectra alone; and 6Au + 6Eu, seen in infrared spectra alone.", "Only a few kinds of bond are examined in naming a mode's motion, so it may also stretch others.", "The lines are at their harmonic, transverse frequencies. Stability away from Γ wasn't calculated. Intensities are areas, averaged over directions and for a mole of the formula as it's written. A relative one has the largest as 100, and is null where symmetry forbids the line. Brackets give the direction of the field that is absorbed. Only the main shares of the kinetic energy are given.", "The remaining notes are on the crystal's structure and ground state.", "r²SCAN puts Cu's and Ag's filled d levels too high, so such a compound's gap is typically 0.6 to 1.1 eV too narrow, and can close."], "caution": "Some of these results are doubtful; see the notes after them.", "values": {"infrared_active_lines": 12, "strongest_line_cm-1": 225, "its_intensity_km_per_mol": 900, "total_intensity_km_per_mol": 2156, "highest_polar_longitudinal_frequency_cm-1": 328, "lines": [{"frequency_cm-1": 74, "symmetry": "Eg", "relative_intensity": null, "raman_active": true, "kinetic_energy": "Cu 84%, S 15%"}, {"frequency_cm-1": 83, "symmetry": "Eg", "relative_intensity": null, "raman_active": true, "kinetic_energy": "Cu 90%"}, {"frequency_cm-1": 84, "symmetry": "Ag", "relative_intensity": null, "raman_active": true, "kinetic_energy": "Cu 93%"}, {"frequency_cm-1": 84, "symmetry": "Eu (⊥ c)", "relative_intensity": 0, "raman_active": false, "kinetic_energy": "Cu 84%"}, {"frequency_cm-1": 89, "symmetry": "Au (∥ c)", "relative_intensity": 0, "raman_active": false, "kinetic_energy": "Cu 96%"}, {"frequency_cm-1": 97, "symmetry": "Ag", "relative_intensity": null, "raman_active": true, "kinetic_energy": "Cu 93%"}, {"frequency_cm-1": 97, "symmetry": "Au (∥ c)", "relative_intensity": 0, "raman_active": false, "kinetic_energy": "Cu 88%"}, {"frequency_cm-1": 102, "symmetry": "Eg", "relative_intensity": null, "raman_active": true, "kinetic_energy": "Cu 87%"}, {"frequency_cm-1": 108, "symmetry": "Eu (⊥ c)", "relative_intensity": 5, "raman_active": false, "kinetic_energy": "Cu 86%"}, {"frequency_cm-1": 111, "symmetry": "Ag", "relative_intensity": null, "raman_active": true, "kinetic_energy": "Cu 93%"}, {"frequency_cm-1": 120, "symmetry": "Eu (⊥ c)", "relative_intensity": 1, "raman_active": false, "kinetic_energy": "Cu 55%, Y 41%"}, {"frequency_cm-1": 122, "symmetry": "Ag", "relative_intensity": null, "raman_active": true, "kinetic_energy": "Y 92%"}, {"frequency_cm-1": 156, "symmetry": "Au (∥ c)", "relative_intensity": 2, "raman_active": false, "kinetic_energy": "Cu 47%, Y 31%, S 22%", "motion": "stretches Cu–S"}, {"frequency_cm-1": 158, "symmetry": "Eg", "relative_intensity": null, "raman_active": true, "kinetic_energy": "Y 84%"}, {"frequency_cm-1": 213, "symmetry": "Au (∥ c)", "relative_intensity": 81, "raman_active": false, "kinetic_energy": "S 56%, Y 40%"}, {"frequency_cm-1": 225, "symmetry": "Eu (⊥ c)", "relative_intensity": 100, "raman_active": false, "kinetic_energy": "S 69%, Cu 18%", "motion": "stretches Cu–S"}, {"frequency_cm-1": 240, "symmetry": "Eg", "relative_intensity": null, "raman_active": true, "kinetic_energy": "S 77%, Cu 23%", "motion": "stretches Cu–S"}, {"frequency_cm-1": 259, "symmetry": "Eu (⊥ c)", "relative_intensity": 22, "raman_active": false, "kinetic_energy": "S 90%", "motion": "stretches Cu–S"}, {"frequency_cm-1": 262, "symmetry": "Eg", "relative_intensity": null, "raman_active": true, "kinetic_energy": "S 92%", "motion": "stretches Cu–S"}, {"frequency_cm-1": 267, "symmetry": "Ag", "relative_intensity": null, "raman_active": true, "kinetic_energy": "S 90%", "motion": "stretches Cu–S"}, {"frequency_cm-1": 283, "symmetry": "Au (∥ c)", "relative_intensity": 17, "raman_active": false, "kinetic_energy": "S 83%", "motion": "stretches Cu–S"}, {"frequency_cm-1": 302, "symmetry": "Eu (⊥ c)", "relative_intensity": 11, "raman_active": false, "kinetic_energy": "S 98%", "motion": "stretches Cu–S"}, {"frequency_cm-1": 312, "symmetry": "Eg", "relative_intensity": null, "raman_active": true, "kinetic_energy": "S 94%", "motion": "stretches Cu–S"}, {"frequency_cm-1": 314, "symmetry": "Ag", "relative_intensity": null, "raman_active": true, "kinetic_energy": "S 95%", "motion": "stretches Cu–S"}, {"frequency_cm-1": 323, "symmetry": "Ag", "relative_intensity": null, "raman_active": true, "kinetic_energy": "S 97%", "motion": "stretches Cu–S"}, {"frequency_cm-1": 328, "symmetry": "Au (∥ c)", "relative_intensity": 0, "raman_active": false, "kinetic_energy": "S 97%", "motion": "stretches Cu–S"}]}, "structure": {"cell": {"a": 6.658, "c": 19.115}, "sites": [["Y", "6c", 0, 0, 0.1665], ["Cu", "18f", 0.0001, 0.3389, 0.6237], ["S", "18f", -0.0002, 0.334, 0.0824]], "relaxed_in": "r²SCAN", "starting_structure": "a calculated one from the Materials Project"}, "ground_state": {"method": "r²SCAN", "program": "dft", "energy_above_hull_meV_per_atom": 0, "magnetic_order": "none"}, "notes_on_the_results": {"notes": ["The second strongest line, at 213 cm⁻¹, is 81% as strong as the strongest, so a small error could make them change places.", "The Born charges, as means over directions and each element's atoms, are 4.48 for Y, 0.69 for Cu and −2.19 for S. A line's dipole needn't follow from the mean Born charges, since their principal values run from −2.73 to −1.33 for S.", "The remaining notes are on the crystal's structure and ground state.", "An estimate puts this formula's other structure higher. It rests on a stored DFT result in the DFT code's r²SCAN+rVV10, shifted by a fit to the scale of the DFT code's r²SCAN. Only the shift depends on a structure that a learned potential relaxed."]}, "run_times": {"this_property": ["r²SCAN DFPT Γ-point phonons, permittivity and Born charges with their ground state (14 atoms, 4×4×4 k-mesh, further k-points of its own for the field's response): 5.4 min on 4 vCPUs (Intel Xeon 6975P-C)."]}}